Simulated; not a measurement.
{"formula": "TiCuSn", "space_group": "P6_3/mmc", "property": "electric field gradients and quadrupole couplings", "method": {"name": "r²SCAN", "program": "dft", "known_error": "In our tests on 74 crystals, none a known magnet or with a U, 83 quadrupole couplings lay typically 10% from the measured ones, but small ones can be far off, and in four salts with nearly degenerate d orbitals Fe's Mössbauer splittings were mostly 1.6 to 3 times too large."}, "notes": ["The gradients are for atoms at rest. Vzz is the tensor's principal value of largest size. A coupling is the size of eQVzz/h, for the isotope's tabulated quadrupole moment Q (Stone, IAEA, INDC(NDS)-0833, 2021).", "Spin–orbit coupling is left out, which can move the gradients at and beside Sn. In our tests it moved some heavy elements' by next to nothing, and Bi's in Bi₂Se₃ by over half.", "The gradients are those of the magnetic state, whose order, uneven filling of the orbitals or slight distortion can give a site a gradient or an asymmetry that the structure's symmetry forbids. Where it makes a site's atoms differ, the largest is given. An NQR line leaves out the hyperfine field of that order, which would split it."], "caution": "Some of these results are doubtful; see the notes after them.", "structure": {"cell": {"a": 4.397, "c": 5.96}, "sites": [["Ti", "2a", 0, 0, 0], ["Cu", "2c", "1/3", "2/3", 0.25], ["Sn", "2d", "1/3", "2/3", 0.75]], "relaxed_in": "r²SCAN", "starting_structure": "a calculated one from the Open Quantum Materials Database"}, "values": {"sites": {"Ti": {"Vzz_1e21_V_per_m2": -6.17, "asymmetry": 0.02, "isotope": "49Ti", "quadrupole_coupling_size_MHz": 36.9, "highest_NQR_line_MHz": 7.9}, "Cu": {"Vzz_1e21_V_per_m2": -0.6, "asymmetry": 0.12, "Vzz_axis": "along c", "isotope": "63Cu", "quadrupole_coupling_size_MHz": 3.19, "highest_NQR_line_MHz": 1.6}, "Sn": {"Vzz_1e21_V_per_m2": 10.7, "asymmetry": 0.01}}}, "ground_state": {"method": "r²SCAN", "program": "dft", "energy_above_hull_meV_per_atom": 12, "magnetic_order": "antiferromagnetic", "kind_of_order_is_decided_in_this_method": false}, "notes_on_the_results": {"notes": ["By Löwdin's projections, Cu's d orbitals hold 9.73 electrons, and dxy + dx²−y² − (dxz + dyz)/2 − dz² is −0.06, with z along the axis of Vzz. These counts move charge from anions to cations, so they compare only between sites with like neighbours, and to about 0.03 electron. A positive imbalance makes Vzz more positive, but uneven p orbitals, which aren't counted, often outweigh it.", "At Ti and Sn, a coarser mesh of k-points may change the gradient by up to a quarter, or by 0.04 × 10²¹ V/m² where it is small.", "The remaining notes are on the crystal's structure and ground state.", "The crystal's relaxation began in space group Pnma with 12 atoms in the primitive cell, and ended within 0.03 Å of the higher symmetry of space group P6_3/mmc.", "The magnetic order is undecided, since the lowest states are too close to rank with confidence. Only some starts reach its moments, and DFT often gives such a metal moments that the real one lacks, so this one's may not be real."]}, "run_times": {"this_property": ["r²SCAN single point with electric field gradients, 2 runs (12 atoms, spin-polarised): 23 s (450 k-points) and 44 s (960 k-points) on 16 vCPUs (AMD EPYC).", "r²SCAN single point (12 atoms, 450 k-points, spin-polarised): 28 s on 16 vCPUs (AMD EPYC).", "Together these used 25 vCPU-minutes."]}}